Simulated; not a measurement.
{"series": "S, at the dangling bond that H102 leaves in a stack of HfO₂/SiO₂ on Si(001), and in stacks of the same bonding, by the channel's share of Ge", "what_changes": "the channel's share of Ge", "about": "These values are gathered from the members' own records, and the series may have further members that aren't given here. A pair of members is compared in the methods that have both. The methods disagree on it if two put it in opposite orders, each by more than any stated margin, and it's otherwise too close to tell if one is within that margin. Signs are counted likewise. A percentage is null where the mean size is within the margin. Agreement between methods doesn't show that they're right.", "quantities": [{"quantity": "the binding energy against the free atoms or radicals, in eV, with the Fermi level at mid-gap in the material that each member names", "methods_and_checks": [{"for": ["0%: a dangling bond on Si, backed by two Si and one O, with Si"], "about": "Plane-wave PAW DFT, with waves that fade out about a cutoff of 510 eV and end at 561, the one k-point (¼, ¼, ¼) and 0.01 eV of Gaussian smearing. The meta-GGA r²SCAN and the screened hybrid HSE06 each relaxed all the atoms, at a fixed lattice. The learned potential PET-MAD proposed the forms. Each defect is in its lowest held charge, and a group such as OH is whole unless a note says otherwise. A layer's band edges are calculated apart, in the same functional on a k-mesh, and lined up by the potential at its inner atoms. They are the bulk material's, and lack a thin layer's confinement, though a monolayer's are those of the lone sheet. A crystal's have r²SCAN's shift from spin–orbit coupling, which nothing else has, and a glass's lie in the tails of its bands. Against 10 measured activation energies of H₂'s reaction with dangling bonds and of the H's loss, with zero-point terms, HSE06 was 0.35 eV off on average (16% of their size). That missed our marks, but beat predicting no change between like cases. The others' mean misses were: HISS 0.36 eV (17%), r²SCAN 0.39 eV (18%). At the Si and Ge of a channel, its barriers counted from H₂ in the gas were on average 0.33 eV too low (21%), and its energies to free an H atom 0.48 eV too high (18%). Some of the measured barriers count from H₂ dissolved in the oxide, which could move that first error by 0.1 eV (6%) either way. Those are all in Si, SiGe, SiC or SiO₂, and no other material's, passivant's or step's energy was checked. r²SCAN's anharmonic X–H stretches were on average 2.6% from 12 measured ones, some of them on free surfaces. That failed our check, as it did no better between like cases than predicting no change. Against 10 measured levels of dangling bonds at Si and SiC under SiO₂, HSE06 was 0.58 eV off on average (28% of the gap). That failed our check, as it did no better between like cases than predicting no change. On Si its +1/0 levels were on average 0.31 eV too low (28%), and its 0/−1 levels 0.13 eV too high (12%). On SiC those of a C adatom over a second-layer C, which may not be the measured centre, were 2.01 eV too high (62%). Against 46 measured levels of main-group defects in bulk crystals, placed in the middle of such stacks' channels, HSE06 gave a value for 43, and was 0.13 eV off on average (7% of the gap). That missed our marks, but beat predicting no change between like cases. Against 24 measured levels of transition metals placed likewise, HSE06 was 0.18 eV off on average (13% of the gap). That passed our check. Against 9 measured levels in insulators, which are less surely assigned, HSE06 gave a value for 7, and was 0.54 eV off on average (8% of the insulator's calculated gap), mostly too low. That missed our marks, but beat predicting no change between like cases. Against 36 measured valence offsets at insulators, HSE06 was 0.73 eV off on average (36% of their size), mostly too low. That missed our marks, but beat predicting no change between like cases. HSE06's isotropic hyperfine couplings were a median of 22% from 9 measured ones. That missed our marks, but beat predicting no change between like cases. For HfO₂/SiO₂ on Si(001), the HSE06 barrier for holes from Si into amorphous SiO₂, as a mean over its interfaces, is 0.61 eV (14%) under the median of 4 laboratories' measurements. For HfO₂/SiO₂ on Si(001), the HSE06 barrier for holes from amorphous HfO₂ into amorphous SiO₂, as a mean over its interfaces, is 0.54 eV (53%) under the median of 2 laboratories' measurements. For HfO₂/SiO₂ on Si(001), the HSE06 barrier for electrons from the valence edge of Si into amorphous SiO₂, as a mean over its interfaces, is 0.63 eV (15%) under the median of 2 laboratories' measurements. "}, {"for": ["25%: a dangling bond on Si, backed by one Ge, one O and one Si, with Si₀.₇₅Ge₀.₂₅"], "about": "Plane-wave PAW DFT, with waves that fade out about a cutoff of 510 eV and end at 561, the one k-point (¼, ¼, ¼) and 0.01 eV of Gaussian smearing. The meta-GGA r²SCAN and the screened hybrid HSE06 each relaxed all the atoms, at a fixed lattice. The learned potential PET-MAD proposed the forms. Each defect is in its lowest held charge, and a group such as OH is whole unless a note says otherwise. A layer's band edges are calculated apart, in the same functional on a k-mesh, and lined up by the potential at its inner atoms. They are the bulk material's, and lack a thin layer's confinement, though a monolayer's are those of the lone sheet. A crystal's have r²SCAN's shift from spin–orbit coupling, which nothing else has, and a glass's lie in the tails of its bands. Against 10 measured activation energies of H₂'s reaction with dangling bonds and of the H's loss, with zero-point terms, HSE06 was 0.35 eV off on average (16% of their size). That missed our marks, but beat predicting no change between like cases. The others' mean misses were: HISS 0.36 eV (17%), r²SCAN 0.39 eV (18%). At the Si and Ge of a channel, its barriers counted from H₂ in the gas were on average 0.33 eV too low (21%), and its energies to free an H atom 0.48 eV too high (18%). Some of the measured barriers count from H₂ dissolved in the oxide, which could move that first error by 0.1 eV (6%) either way. Those are all in Si, SiGe, SiC or SiO₂, and no other material's, passivant's or step's energy was checked. r²SCAN's anharmonic X–H stretches were on average 2.6% from 12 measured ones, some of them on free surfaces. That failed our check, as it did no better between like cases than predicting no change. Against 10 measured levels of dangling bonds at Si and SiC under SiO₂, HSE06 was 0.58 eV off on average (28% of the gap). That failed our check, as it did no better between like cases than predicting no change. On Si its +1/0 levels were on average 0.31 eV too low (28%), and its 0/−1 levels 0.13 eV too high (12%). On SiC those of a C adatom over a second-layer C, which may not be the measured centre, were 2.01 eV too high (62%). Against 46 measured levels of main-group defects in bulk crystals, placed in the middle of such stacks' channels, HSE06 gave a value for 43, and was 0.13 eV off on average (7% of the gap). That missed our marks, but beat predicting no change between like cases. Against 24 measured levels of transition metals placed likewise, HSE06 was 0.18 eV off on average (13% of the gap). That passed our check. Against 9 measured levels in insulators, which are less surely assigned, HSE06 gave a value for 7, and was 0.54 eV off on average (8% of the insulator's calculated gap), mostly too low. That missed our marks, but beat predicting no change between like cases. Against 36 measured valence offsets at insulators, HSE06 was 0.73 eV off on average (36% of their size), mostly too low. That missed our marks, but beat predicting no change between like cases. HSE06's isotropic hyperfine couplings were a median of 22% from 9 measured ones. That missed our marks, but beat predicting no change between like cases. For HfO₂/SiO₂ on Si₀.₇₅Ge₀.₂₅(001), the HSE06 barrier for holes from amorphous HfO₂ into amorphous SiO₂, as a mean over its interfaces, is 0.54 eV (53%) under the median of 2 laboratories' measurements. "}], "members": [{"member": "0%: a dangling bond on Si, backed by two Si and one O, with Si", "note": "At mid-gap HSE06 has the charge 0 when bare, and −1 with the passivant. The stack was built round an H atom at this site, so a larger passivant may have less room than one that was there as the insulator grew. In HSE06 the passivant isn't only a cap, as it also bonds to other atoms: in charge +1, Si88 and Si96; in charge 0, Si92. Such a charge's energies aren't those of one bond. With the passivant: In r²SCAN charge +1 lies 1.10 eV lower, by its relaxation alone, once the defect has moved to a site nearby, which isn't counted here. With the passivant: In charge 0 the atoms ended in different forms in HSE06 and r²SCAN, so part of their difference is one of structure. With the passivant: In HSE06's charge 0 the defect's rebonding has left Si93 short of a bond, about 6 Å away and 0.5 Å into the Si from interface 1, the upper (001) face of Si under SiO₂. In charge 0 an unpaired electron is centred there. A carrier on such an atom counts as staying at the defect, but the place given and the model of the images don't follow it there. ", "HSE06": 3.56, "HISS": 3.45, "r²SCAN": 3.88}, {"member": "25%: a dangling bond on Si, backed by one Ge, one O and one Si, with Si₀.₇₅Ge₀.₂₅", "note": "At mid-gap HSE06 has the charge 0 when bare, and −1 with the passivant. The stack was built round an H atom at this site, so a larger passivant may have less room than one that was there as the insulator grew. In HSE06 the passivant isn't only a cap, as it also bonds to other atoms: in charge +1, Ge81. Such a charge's energies aren't those of one bond. With the passivant: In HSE06's charge +1 every held start rebonded, so that the defect left the site at which it was made, or spread into the glass. A level to a charge that stayed includes that rearrangement, which needn't be undone when the carrier returns.", "HSE06": 3.64, "HISS": 3.55, "r²SCAN": 3.97}], "agreement": {"margin": 0.05, "all methods": {"on_each_member's_sign": {"agree": 2, "disagree": 0}, "on_each_pair's_order": {"agree": 1, "disagree": 0}}, "HISS against HSE06": {"on_each_member's_sign": {"agree": 2, "disagree": 0}, "on_each_pair's_order": {"agree": 1, "disagree": 0}, "mean_difference": -0.1, "mean_absolute_difference_as_percent_of_the_mean_size": 2.8, "mean_absolute_difference_in_changes_between_members_as_percent_of_their_mean_size": 25.0}, "r²SCAN against HSE06": {"on_each_member's_sign": {"agree": 2, "disagree": 0}, "on_each_pair's_order": {"agree": 1, "disagree": 0}, "mean_difference": 0.325, "mean_absolute_difference_as_percent_of_the_mean_size": 9.0, "mean_absolute_difference_in_changes_between_members_as_percent_of_their_mean_size": 12.5}}}, {"quantity": "the energy that passivation takes up, in eV, with atoms exchanged with their elements and the Fermi level at mid-gap in the material that each member names", "methods_and_checks": [{"for": ["0%: a dangling bond on Si, backed by two Si and one O, with Si"], "about": "Plane-wave PAW DFT, with waves that fade out about a cutoff of 510 eV and end at 561, the one k-point (¼, ¼, ¼) and 0.01 eV of Gaussian smearing. The meta-GGA r²SCAN and the screened hybrid HSE06 each relaxed all the atoms, at a fixed lattice. The learned potential PET-MAD proposed the forms. Each defect is in its lowest held charge, and a group such as OH is whole unless a note says otherwise. A layer's band edges are calculated apart, in the same functional on a k-mesh, and lined up by the potential at its inner atoms. They are the bulk material's, and lack a thin layer's confinement, though a monolayer's are those of the lone sheet. A crystal's have r²SCAN's shift from spin–orbit coupling, which nothing else has, and a glass's lie in the tails of its bands. Against 10 measured activation energies of H₂'s reaction with dangling bonds and of the H's loss, with zero-point terms, HSE06 was 0.35 eV off on average (16% of their size). That missed our marks, but beat predicting no change between like cases. The others' mean misses were: HISS 0.36 eV (17%), r²SCAN 0.39 eV (18%). At the Si and Ge of a channel, its barriers counted from H₂ in the gas were on average 0.33 eV too low (21%), and its energies to free an H atom 0.48 eV too high (18%). Some of the measured barriers count from H₂ dissolved in the oxide, which could move that first error by 0.1 eV (6%) either way. Those are all in Si, SiGe, SiC or SiO₂, and no other material's, passivant's or step's energy was checked. r²SCAN's anharmonic X–H stretches were on average 2.6% from 12 measured ones, some of them on free surfaces. That failed our check, as it did no better between like cases than predicting no change. Against 10 measured levels of dangling bonds at Si and SiC under SiO₂, HSE06 was 0.58 eV off on average (28% of the gap). That failed our check, as it did no better between like cases than predicting no change. On Si its +1/0 levels were on average 0.31 eV too low (28%), and its 0/−1 levels 0.13 eV too high (12%). On SiC those of a C adatom over a second-layer C, which may not be the measured centre, were 2.01 eV too high (62%). Against 46 measured levels of main-group defects in bulk crystals, placed in the middle of such stacks' channels, HSE06 gave a value for 43, and was 0.13 eV off on average (7% of the gap). That missed our marks, but beat predicting no change between like cases. Against 24 measured levels of transition metals placed likewise, HSE06 was 0.18 eV off on average (13% of the gap). That passed our check. Against 9 measured levels in insulators, which are less surely assigned, HSE06 gave a value for 7, and was 0.54 eV off on average (8% of the insulator's calculated gap), mostly too low. That missed our marks, but beat predicting no change between like cases. Against 36 measured valence offsets at insulators, HSE06 was 0.73 eV off on average (36% of their size), mostly too low. That missed our marks, but beat predicting no change between like cases. HSE06's isotropic hyperfine couplings were a median of 22% from 9 measured ones. That missed our marks, but beat predicting no change between like cases. For HfO₂/SiO₂ on Si(001), the HSE06 barrier for holes from Si into amorphous SiO₂, as a mean over its interfaces, is 0.61 eV (14%) under the median of 4 laboratories' measurements. For HfO₂/SiO₂ on Si(001), the HSE06 barrier for holes from amorphous HfO₂ into amorphous SiO₂, as a mean over its interfaces, is 0.54 eV (53%) under the median of 2 laboratories' measurements. For HfO₂/SiO₂ on Si(001), the HSE06 barrier for electrons from the valence edge of Si into amorphous SiO₂, as a mean over its interfaces, is 0.63 eV (15%) under the median of 2 laboratories' measurements. "}, {"for": ["25%: a dangling bond on Si, backed by one Ge, one O and one Si, with Si₀.₇₅Ge₀.₂₅"], "about": "Plane-wave PAW DFT, with waves that fade out about a cutoff of 510 eV and end at 561, the one k-point (¼, ¼, ¼) and 0.01 eV of Gaussian smearing. The meta-GGA r²SCAN and the screened hybrid HSE06 each relaxed all the atoms, at a fixed lattice. The learned potential PET-MAD proposed the forms. Each defect is in its lowest held charge, and a group such as OH is whole unless a note says otherwise. A layer's band edges are calculated apart, in the same functional on a k-mesh, and lined up by the potential at its inner atoms. They are the bulk material's, and lack a thin layer's confinement, though a monolayer's are those of the lone sheet. A crystal's have r²SCAN's shift from spin–orbit coupling, which nothing else has, and a glass's lie in the tails of its bands. Against 10 measured activation energies of H₂'s reaction with dangling bonds and of the H's loss, with zero-point terms, HSE06 was 0.35 eV off on average (16% of their size). That missed our marks, but beat predicting no change between like cases. The others' mean misses were: HISS 0.36 eV (17%), r²SCAN 0.39 eV (18%). At the Si and Ge of a channel, its barriers counted from H₂ in the gas were on average 0.33 eV too low (21%), and its energies to free an H atom 0.48 eV too high (18%). Some of the measured barriers count from H₂ dissolved in the oxide, which could move that first error by 0.1 eV (6%) either way. Those are all in Si, SiGe, SiC or SiO₂, and no other material's, passivant's or step's energy was checked. r²SCAN's anharmonic X–H stretches were on average 2.6% from 12 measured ones, some of them on free surfaces. That failed our check, as it did no better between like cases than predicting no change. Against 10 measured levels of dangling bonds at Si and SiC under SiO₂, HSE06 was 0.58 eV off on average (28% of the gap). That failed our check, as it did no better between like cases than predicting no change. On Si its +1/0 levels were on average 0.31 eV too low (28%), and its 0/−1 levels 0.13 eV too high (12%). On SiC those of a C adatom over a second-layer C, which may not be the measured centre, were 2.01 eV too high (62%). Against 46 measured levels of main-group defects in bulk crystals, placed in the middle of such stacks' channels, HSE06 gave a value for 43, and was 0.13 eV off on average (7% of the gap). That missed our marks, but beat predicting no change between like cases. Against 24 measured levels of transition metals placed likewise, HSE06 was 0.18 eV off on average (13% of the gap). That passed our check. Against 9 measured levels in insulators, which are less surely assigned, HSE06 gave a value for 7, and was 0.54 eV off on average (8% of the insulator's calculated gap), mostly too low. That missed our marks, but beat predicting no change between like cases. Against 36 measured valence offsets at insulators, HSE06 was 0.73 eV off on average (36% of their size), mostly too low. That missed our marks, but beat predicting no change between like cases. HSE06's isotropic hyperfine couplings were a median of 22% from 9 measured ones. That missed our marks, but beat predicting no change between like cases. For HfO₂/SiO₂ on Si₀.₇₅Ge₀.₂₅(001), the HSE06 barrier for holes from amorphous HfO₂ into amorphous SiO₂, as a mean over its interfaces, is 0.54 eV (53%) under the median of 2 laboratories' measurements. "}], "members": [{"member": "0%: a dangling bond on Si, backed by two Si and one O, with Si", "note": "At mid-gap HSE06 has the charge 0 when bare, and −1 with the passivant. The stack was built round an H atom at this site, so a larger passivant may have less room than one that was there as the insulator grew. In HSE06 the passivant isn't only a cap, as it also bonds to other atoms: in charge +1, Si88 and Si96; in charge 0, Si92. Such a charge's energies aren't those of one bond. With the passivant: In r²SCAN charge +1 lies 1.10 eV lower, by its relaxation alone, once the defect has moved to a site nearby, which isn't counted here. With the passivant: In charge 0 the atoms ended in different forms in HSE06 and r²SCAN, so part of their difference is one of structure. With the passivant: In HSE06's charge 0 the defect's rebonding has left Si93 short of a bond, about 6 Å away and 0.5 Å into the Si from interface 1, the upper (001) face of Si under SiO₂. In charge 0 an unpaired electron is centred there. A carrier on such an atom counts as staying at the defect, but the place given and the model of the images don't follow it there. ", "HSE06": -0.72, "HISS": -0.76, "r²SCAN": -0.94}, {"member": "25%: a dangling bond on Si, backed by one Ge, one O and one Si, with Si₀.₇₅Ge₀.₂₅", "note": "At mid-gap HSE06 has the charge 0 when bare, and −1 with the passivant. The stack was built round an H atom at this site, so a larger passivant may have less room than one that was there as the insulator grew. In HSE06 the passivant isn't only a cap, as it also bonds to other atoms: in charge +1, Ge81. Such a charge's energies aren't those of one bond. With the passivant: In HSE06's charge +1 every held start rebonded, so that the defect left the site at which it was made, or spread into the glass. A level to a charge that stayed includes that rearrangement, which needn't be undone when the carrier returns.", "HSE06": -0.8, "HISS": -0.86, "r²SCAN": -1.02}], "agreement": {"margin": 0.05, "all methods": {"on_each_member's_sign": {"agree": 2, "disagree": 0}, "on_each_pair's_order": {"agree": 1, "disagree": 0}}, "HISS against HSE06": {"on_each_member's_sign": {"agree": 2, "disagree": 0}, "on_each_pair's_order": {"agree": 1, "disagree": 0}, "mean_difference": -0.05, "mean_absolute_difference_as_percent_of_the_mean_size": 6.6, "mean_absolute_difference_in_changes_between_members_as_percent_of_their_mean_size": 25.0}, "r²SCAN against HSE06": {"on_each_member's_sign": {"agree": 2, "disagree": 0}, "on_each_pair's_order": {"agree": 1, "disagree": 0}, "mean_difference": -0.22, "mean_absolute_difference_as_percent_of_the_mean_size": 28.9, "mean_absolute_difference_in_changes_between_members_as_percent_of_their_mean_size": 0.0}}}, {"quantity": "the level +1/0 with the passivant, in eV over the valence edge of the material that each member names", "methods_and_checks": [{"for": ["0%: a dangling bond on Si, backed by two Si and one O, with Si"], "about": "Plane-wave PAW DFT, with waves that fade out about a cutoff of 510 eV and end at 561, the one k-point (¼, ¼, ¼) and 0.01 eV of Gaussian smearing. The meta-GGA r²SCAN and the screened hybrid HSE06 each relaxed all the atoms, at a fixed lattice. The learned potential PET-MAD proposed the forms. Each defect is in its lowest held charge, and a group such as OH is whole unless a note says otherwise. A layer's band edges are calculated apart, in the same functional on a k-mesh, and lined up by the potential at its inner atoms. They are the bulk material's, and lack a thin layer's confinement, though a monolayer's are those of the lone sheet. A crystal's have r²SCAN's shift from spin–orbit coupling, which nothing else has, and a glass's lie in the tails of its bands. Against 10 measured activation energies of H₂'s reaction with dangling bonds and of the H's loss, with zero-point terms, HSE06 was 0.35 eV off on average (16% of their size). That missed our marks, but beat predicting no change between like cases. The others' mean misses were: HISS 0.36 eV (17%), r²SCAN 0.39 eV (18%). At the Si and Ge of a channel, its barriers counted from H₂ in the gas were on average 0.33 eV too low (21%), and its energies to free an H atom 0.48 eV too high (18%). Some of the measured barriers count from H₂ dissolved in the oxide, which could move that first error by 0.1 eV (6%) either way. Those are all in Si, SiGe, SiC or SiO₂, and no other material's, passivant's or step's energy was checked. r²SCAN's anharmonic X–H stretches were on average 2.6% from 12 measured ones, some of them on free surfaces. That failed our check, as it did no better between like cases than predicting no change. Against 10 measured levels of dangling bonds at Si and SiC under SiO₂, HSE06 was 0.58 eV off on average (28% of the gap). That failed our check, as it did no better between like cases than predicting no change. On Si its +1/0 levels were on average 0.31 eV too low (28%), and its 0/−1 levels 0.13 eV too high (12%). On SiC those of a C adatom over a second-layer C, which may not be the measured centre, were 2.01 eV too high (62%). Against 46 measured levels of main-group defects in bulk crystals, placed in the middle of such stacks' channels, HSE06 gave a value for 43, and was 0.13 eV off on average (7% of the gap). That missed our marks, but beat predicting no change between like cases. Against 24 measured levels of transition metals placed likewise, HSE06 was 0.18 eV off on average (13% of the gap). That passed our check. Against 9 measured levels in insulators, which are less surely assigned, HSE06 gave a value for 7, and was 0.54 eV off on average (8% of the insulator's calculated gap), mostly too low. That missed our marks, but beat predicting no change between like cases. Against 36 measured valence offsets at insulators, HSE06 was 0.73 eV off on average (36% of their size), mostly too low. That missed our marks, but beat predicting no change between like cases. HSE06's isotropic hyperfine couplings were a median of 22% from 9 measured ones. That missed our marks, but beat predicting no change between like cases. For HfO₂/SiO₂ on Si(001), the HSE06 barrier for holes from Si into amorphous SiO₂, as a mean over its interfaces, is 0.61 eV (14%) under the median of 4 laboratories' measurements. For HfO₂/SiO₂ on Si(001), the HSE06 barrier for holes from amorphous HfO₂ into amorphous SiO₂, as a mean over its interfaces, is 0.54 eV (53%) under the median of 2 laboratories' measurements. For HfO₂/SiO₂ on Si(001), the HSE06 barrier for electrons from the valence edge of Si into amorphous SiO₂, as a mean over its interfaces, is 0.63 eV (15%) under the median of 2 laboratories' measurements. "}, {"for": ["25%: a dangling bond on Si, backed by one Ge, one O and one Si, with Si₀.₇₅Ge₀.₂₅"], "about": "Plane-wave PAW DFT, with waves that fade out about a cutoff of 510 eV and end at 561, the one k-point (¼, ¼, ¼) and 0.01 eV of Gaussian smearing. The meta-GGA r²SCAN and the screened hybrid HSE06 each relaxed all the atoms, at a fixed lattice. The learned potential PET-MAD proposed the forms. Each defect is in its lowest held charge, and a group such as OH is whole unless a note says otherwise. A layer's band edges are calculated apart, in the same functional on a k-mesh, and lined up by the potential at its inner atoms. They are the bulk material's, and lack a thin layer's confinement, though a monolayer's are those of the lone sheet. A crystal's have r²SCAN's shift from spin–orbit coupling, which nothing else has, and a glass's lie in the tails of its bands. Against 10 measured activation energies of H₂'s reaction with dangling bonds and of the H's loss, with zero-point terms, HSE06 was 0.35 eV off on average (16% of their size). That missed our marks, but beat predicting no change between like cases. The others' mean misses were: HISS 0.36 eV (17%), r²SCAN 0.39 eV (18%). At the Si and Ge of a channel, its barriers counted from H₂ in the gas were on average 0.33 eV too low (21%), and its energies to free an H atom 0.48 eV too high (18%). Some of the measured barriers count from H₂ dissolved in the oxide, which could move that first error by 0.1 eV (6%) either way. Those are all in Si, SiGe, SiC or SiO₂, and no other material's, passivant's or step's energy was checked. r²SCAN's anharmonic X–H stretches were on average 2.6% from 12 measured ones, some of them on free surfaces. That failed our check, as it did no better between like cases than predicting no change. Against 10 measured levels of dangling bonds at Si and SiC under SiO₂, HSE06 was 0.58 eV off on average (28% of the gap). That failed our check, as it did no better between like cases than predicting no change. On Si its +1/0 levels were on average 0.31 eV too low (28%), and its 0/−1 levels 0.13 eV too high (12%). On SiC those of a C adatom over a second-layer C, which may not be the measured centre, were 2.01 eV too high (62%). Against 46 measured levels of main-group defects in bulk crystals, placed in the middle of such stacks' channels, HSE06 gave a value for 43, and was 0.13 eV off on average (7% of the gap). That missed our marks, but beat predicting no change between like cases. Against 24 measured levels of transition metals placed likewise, HSE06 was 0.18 eV off on average (13% of the gap). That passed our check. Against 9 measured levels in insulators, which are less surely assigned, HSE06 gave a value for 7, and was 0.54 eV off on average (8% of the insulator's calculated gap), mostly too low. That missed our marks, but beat predicting no change between like cases. Against 36 measured valence offsets at insulators, HSE06 was 0.73 eV off on average (36% of their size), mostly too low. That missed our marks, but beat predicting no change between like cases. HSE06's isotropic hyperfine couplings were a median of 22% from 9 measured ones. That missed our marks, but beat predicting no change between like cases. For HfO₂/SiO₂ on Si₀.₇₅Ge₀.₂₅(001), the HSE06 barrier for holes from amorphous HfO₂ into amorphous SiO₂, as a mean over its interfaces, is 0.54 eV (53%) under the median of 2 laboratories' measurements. "}], "members": [{"member": "0%: a dangling bond on Si, backed by two Si and one O, with Si", "note": "The stack was built round an H atom at this site, so a larger passivant may have less room than one that was there as the insulator grew. In HSE06 the passivant isn't only a cap, as it also bonds to other atoms: in charge +1, Si88 and Si96; in charge 0, Si92. Such a charge's energies aren't those of one bond. With the passivant: In r²SCAN charge +1 lies 1.10 eV lower, by its relaxation alone, once the defect has moved to a site nearby, which isn't counted here. With the passivant: In charge 0 the atoms ended in different forms in HSE06 and r²SCAN, so part of their difference is one of structure. With the passivant: In HSE06's charge 0 the defect's rebonding has left Si93 short of a bond, about 6 Å away and 0.5 Å into the Si from interface 1, the upper (001) face of Si under SiO₂. In charge 0 an unpaired electron is centred there. A carrier on such an atom counts as staying at the defect, but the place given and the model of the images don't follow it there. ", "HSE06": -0.31, "HISS": -0.31, "TASK": -0.9, "r²SCAN": -0.75}, {"member": "25%: a dangling bond on Si, backed by one Ge, one O and one Si, with Si₀.₇₅Ge₀.₂₅", "note": "In HSE06 these two charges are never the lowest together. The stack was built round an H atom at this site, so a larger passivant may have less room than one that was there as the insulator grew. In HSE06 the passivant isn't only a cap, as it also bonds to other atoms: in charge +1, Ge81. Such a charge's energies aren't those of one bond. With the passivant: In HSE06's charge +1 every held start rebonded, so that the defect left the site at which it was made, or spread into the glass. A level to a charge that stayed includes that rearrangement, which needn't be undone when the carrier returns.", "HSE06": 0.38, "HISS": 0.49, "TASK": 0.12, "r²SCAN": -0.02}], "agreement": {"margin": 0.05, "HISS against HSE06": {"on_each_member's_sign": {"agree": 2, "disagree": 0}, "on_each_pair's_order": {"agree": 1, "disagree": 0}, "mean_difference": 0.055, "mean_absolute_difference_as_percent_of_the_mean_size": 15.9, "mean_absolute_difference_in_changes_between_members_as_percent_of_their_mean_size": 15.9}, "TASK against HSE06": {"on_each_member's_sign": {"agree": 2, "disagree": 0}, "on_each_pair's_order": {"agree": 1, "disagree": 0}, "mean_difference": -0.425, "mean_absolute_difference_as_percent_of_the_mean_size": 123.2, "mean_absolute_difference_in_changes_between_members_as_percent_of_their_mean_size": 47.8}, "r²SCAN against HSE06": {"on_each_member's_sign": {"agree": 1, "disagree": 0, "too_close_to_tell": 1}, "on_each_pair's_order": {"agree": 1, "disagree": 0}, "mean_difference": -0.42, "mean_absolute_difference_as_percent_of_the_mean_size": 121.7, "mean_absolute_difference_in_changes_between_members_as_percent_of_their_mean_size": 5.8}}}, {"quantity": "the level 0/−1 with the passivant, in eV over the valence edge of the material that each member names", "methods_and_checks": [{"for": ["0%: a dangling bond on Si, backed by two Si and one O, with Si"], "about": "Plane-wave PAW DFT, with waves that fade out about a cutoff of 510 eV and end at 561, the one k-point (¼, ¼, ¼) and 0.01 eV of Gaussian smearing. The meta-GGA r²SCAN and the screened hybrid HSE06 each relaxed all the atoms, at a fixed lattice. The learned potential PET-MAD proposed the forms. Each defect is in its lowest held charge, and a group such as OH is whole unless a note says otherwise. A layer's band edges are calculated apart, in the same functional on a k-mesh, and lined up by the potential at its inner atoms. They are the bulk material's, and lack a thin layer's confinement, though a monolayer's are those of the lone sheet. A crystal's have r²SCAN's shift from spin–orbit coupling, which nothing else has, and a glass's lie in the tails of its bands. Against 10 measured activation energies of H₂'s reaction with dangling bonds and of the H's loss, with zero-point terms, HSE06 was 0.35 eV off on average (16% of their size). That missed our marks, but beat predicting no change between like cases. The others' mean misses were: HISS 0.36 eV (17%), r²SCAN 0.39 eV (18%). At the Si and Ge of a channel, its barriers counted from H₂ in the gas were on average 0.33 eV too low (21%), and its energies to free an H atom 0.48 eV too high (18%). Some of the measured barriers count from H₂ dissolved in the oxide, which could move that first error by 0.1 eV (6%) either way. Those are all in Si, SiGe, SiC or SiO₂, and no other material's, passivant's or step's energy was checked. r²SCAN's anharmonic X–H stretches were on average 2.6% from 12 measured ones, some of them on free surfaces. That failed our check, as it did no better between like cases than predicting no change. Against 10 measured levels of dangling bonds at Si and SiC under SiO₂, HSE06 was 0.58 eV off on average (28% of the gap). That failed our check, as it did no better between like cases than predicting no change. On Si its +1/0 levels were on average 0.31 eV too low (28%), and its 0/−1 levels 0.13 eV too high (12%). On SiC those of a C adatom over a second-layer C, which may not be the measured centre, were 2.01 eV too high (62%). Against 46 measured levels of main-group defects in bulk crystals, placed in the middle of such stacks' channels, HSE06 gave a value for 43, and was 0.13 eV off on average (7% of the gap). That missed our marks, but beat predicting no change between like cases. Against 24 measured levels of transition metals placed likewise, HSE06 was 0.18 eV off on average (13% of the gap). That passed our check. Against 9 measured levels in insulators, which are less surely assigned, HSE06 gave a value for 7, and was 0.54 eV off on average (8% of the insulator's calculated gap), mostly too low. That missed our marks, but beat predicting no change between like cases. Against 36 measured valence offsets at insulators, HSE06 was 0.73 eV off on average (36% of their size), mostly too low. That missed our marks, but beat predicting no change between like cases. HSE06's isotropic hyperfine couplings were a median of 22% from 9 measured ones. That missed our marks, but beat predicting no change between like cases. For HfO₂/SiO₂ on Si(001), the HSE06 barrier for holes from Si into amorphous SiO₂, as a mean over its interfaces, is 0.61 eV (14%) under the median of 4 laboratories' measurements. For HfO₂/SiO₂ on Si(001), the HSE06 barrier for holes from amorphous HfO₂ into amorphous SiO₂, as a mean over its interfaces, is 0.54 eV (53%) under the median of 2 laboratories' measurements. For HfO₂/SiO₂ on Si(001), the HSE06 barrier for electrons from the valence edge of Si into amorphous SiO₂, as a mean over its interfaces, is 0.63 eV (15%) under the median of 2 laboratories' measurements. "}, {"for": ["25%: a dangling bond on Si, backed by one Ge, one O and one Si, with Si₀.₇₅Ge₀.₂₅"], "about": "Plane-wave PAW DFT, with waves that fade out about a cutoff of 510 eV and end at 561, the one k-point (¼, ¼, ¼) and 0.01 eV of Gaussian smearing. The meta-GGA r²SCAN and the screened hybrid HSE06 each relaxed all the atoms, at a fixed lattice. The learned potential PET-MAD proposed the forms. Each defect is in its lowest held charge, and a group such as OH is whole unless a note says otherwise. A layer's band edges are calculated apart, in the same functional on a k-mesh, and lined up by the potential at its inner atoms. They are the bulk material's, and lack a thin layer's confinement, though a monolayer's are those of the lone sheet. A crystal's have r²SCAN's shift from spin–orbit coupling, which nothing else has, and a glass's lie in the tails of its bands. Against 10 measured activation energies of H₂'s reaction with dangling bonds and of the H's loss, with zero-point terms, HSE06 was 0.35 eV off on average (16% of their size). That missed our marks, but beat predicting no change between like cases. The others' mean misses were: HISS 0.36 eV (17%), r²SCAN 0.39 eV (18%). At the Si and Ge of a channel, its barriers counted from H₂ in the gas were on average 0.33 eV too low (21%), and its energies to free an H atom 0.48 eV too high (18%). Some of the measured barriers count from H₂ dissolved in the oxide, which could move that first error by 0.1 eV (6%) either way. Those are all in Si, SiGe, SiC or SiO₂, and no other material's, passivant's or step's energy was checked. r²SCAN's anharmonic X–H stretches were on average 2.6% from 12 measured ones, some of them on free surfaces. That failed our check, as it did no better between like cases than predicting no change. Against 10 measured levels of dangling bonds at Si and SiC under SiO₂, HSE06 was 0.58 eV off on average (28% of the gap). That failed our check, as it did no better between like cases than predicting no change. On Si its +1/0 levels were on average 0.31 eV too low (28%), and its 0/−1 levels 0.13 eV too high (12%). On SiC those of a C adatom over a second-layer C, which may not be the measured centre, were 2.01 eV too high (62%). Against 46 measured levels of main-group defects in bulk crystals, placed in the middle of such stacks' channels, HSE06 gave a value for 43, and was 0.13 eV off on average (7% of the gap). That missed our marks, but beat predicting no change between like cases. Against 24 measured levels of transition metals placed likewise, HSE06 was 0.18 eV off on average (13% of the gap). That passed our check. Against 9 measured levels in insulators, which are less surely assigned, HSE06 gave a value for 7, and was 0.54 eV off on average (8% of the insulator's calculated gap), mostly too low. That missed our marks, but beat predicting no change between like cases. Against 36 measured valence offsets at insulators, HSE06 was 0.73 eV off on average (36% of their size), mostly too low. That missed our marks, but beat predicting no change between like cases. HSE06's isotropic hyperfine couplings were a median of 22% from 9 measured ones. That missed our marks, but beat predicting no change between like cases. For HfO₂/SiO₂ on Si₀.₇₅Ge₀.₂₅(001), the HSE06 barrier for holes from amorphous HfO₂ into amorphous SiO₂, as a mean over its interfaces, is 0.54 eV (53%) under the median of 2 laboratories' measurements. "}], "members": [{"member": "0%: a dangling bond on Si, backed by two Si and one O, with Si", "note": "The stack was built round an H atom at this site, so a larger passivant may have less room than one that was there as the insulator grew. In HSE06 the passivant isn't only a cap, as it also bonds to other atoms: in charge +1, Si88 and Si96; in charge 0, Si92. Such a charge's energies aren't those of one bond. With the passivant: In r²SCAN charge +1 lies 1.10 eV lower, by its relaxation alone, once the defect has moved to a site nearby, which isn't counted here. With the passivant: In charge 0 the atoms ended in different forms in HSE06 and r²SCAN, so part of their difference is one of structure. With the passivant: In HSE06's charge 0 the defect's rebonding has left Si93 short of a bond, about 6 Å away and 0.5 Å into the Si from interface 1, the upper (001) face of Si under SiO₂. In charge 0 an unpaired electron is centred there. A carrier on such an atom counts as staying at the defect, but the place given and the model of the images don't follow it there. ", "HSE06": 0.42, "HISS": 0.72, "TASK": 0.16, "r²SCAN": 0.22}, {"member": "25%: a dangling bond on Si, backed by one Ge, one O and one Si, with Si₀.₇₅Ge₀.₂₅", "note": "In HSE06 these two charges are never the lowest together. The stack was built round an H atom at this site, so a larger passivant may have less room than one that was there as the insulator grew. In HSE06 the passivant isn't only a cap, as it also bonds to other atoms: in charge +1, Ge81. Such a charge's energies aren't those of one bond. With the passivant: In HSE06's charge +1 every held start rebonded, so that the defect left the site at which it was made, or spread into the glass. A level to a charge that stayed includes that rearrangement, which needn't be undone when the carrier returns.", "HSE06": 0.25, "HISS": 0.39, "TASK": 0.04, "r²SCAN": 0.1}], "agreement": {"margin": 0.05, "HISS against HSE06": {"on_each_member's_sign": {"agree": 2, "disagree": 0}, "on_each_pair's_order": {"agree": 1, "disagree": 0}, "mean_difference": 0.22, "mean_absolute_difference_as_percent_of_the_mean_size": 65.7, "mean_absolute_difference_in_changes_between_members_as_percent_of_their_mean_size": 94.1}, "TASK against HSE06": {"on_each_member's_sign": {"agree": 1, "disagree": 0, "too_close_to_tell": 1}, "on_each_pair's_order": {"agree": 1, "disagree": 0}, "mean_difference": -0.235, "mean_absolute_difference_as_percent_of_the_mean_size": 70.1, "mean_absolute_difference_in_changes_between_members_as_percent_of_their_mean_size": 29.4}, "r²SCAN against HSE06": {"on_each_member's_sign": {"agree": 2, "disagree": 0}, "on_each_pair's_order": {"agree": 1, "disagree": 0}, "mean_difference": -0.175, "mean_absolute_difference_as_percent_of_the_mean_size": 52.2, "mean_absolute_difference_in_changes_between_members_as_percent_of_their_mean_size": 29.4}}}]}